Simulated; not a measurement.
{"formula": "Ni5RhCu2", "space_group": "Immm", "property": "relaxed structure and formation energy", "method": {"name": "r²SCAN", "program": "dft", "known_error": "On magnetic metals in our tests, it missed measured formation enthalpies by 0.08 eV per atom and volumes by 2% on average. Its competing phases and elements may have used any of our builds. Put on one zero, their energies agreed within 0.13 meV per atom in nine of ten, but about one magnetic run in fifty ended in another state."}, "notes": ["A learned potential took the relaxation's first steps, and DFT finished it. No distortion of lower symmetry was looked for, except any that an order of spins or orbitals brings, so the crystal may be unstable against one.", "The hull is built from a list of measured and predicted phases of these elements, in the same method. Most of those were relaxed by a learned potential and then loosely by DFT, which in a few left the potential's cell as it was.", "In our tests the cohesive energies of 22 transition metals missed by 0.4 eV per atom on average, and a compound carries its elements' errors in proportion.", "The states at the Fermi level are averaged over about 0.1 eV.", "A label such as Ni1 counts that element's sites, in the structure's order.", "The formation energy is relative to ferromagnetic fcc Ni, fcc Rh and fcc Cu.", "Our list of phases has no other structure of this formula, so none was compared.", "r²SCAN can give a metal moments that are too large, or that the real one lacks, and can choose the wrong order."], "structure": {"cell": {"a": 5.015, "b": 5.044, "c": 7.109}, "sites": [["Ni", "2a", 0, 0, 0], ["Ni", "8k", 0.25, 0.25, 0.25], ["Rh", "2b", 0, 0.5, 0.5], ["Cu", "2c", 0.5, 0.5, 0], ["Cu", "2d", 0.5, 0, 0.5]], "relaxed_in": "r²SCAN", "before_relaxation": {"source": "a calculated one from the Alexandria database", "space_group": "Immm", "cell": {"a": 5.073, "b": 5.089, "c": 7.184}, "sites": [["Ni", "2a", 0, 0, 0], ["Ni", "8k", 0.25, 0.25, 0.25], ["Rh", "2b", 0, 0.5, 0.5], ["Cu", "2c", 0.5, 0.5, 0], ["Cu", "2d", 0.5, 0, 0.5]]}}, "values": {"formation_energy_eV_per_atom": 0.048, "energy_above_hull_meV_per_atom": 49, "cohesive_energy_eV_per_atom": 4.51, "band_gap_eV": 0.0, "states_at_fermi_level_per_eV_per_atom": 0.96, "unenhanced_sommerfeld_coefficient_mJ_per_K2_per_mol_of_atoms": 2.26, "density_g_per_cm3": 9.67, "volume_Å3_per_atom": 11.24, "magnetic_order": "ferromagnetic", "kind_of_order_is_decided_in_this_method": true, "net_moment_μB_per_formula_unit": 3.95, "dimensions_of_bonding": 3, "is_polar": false, "nearest_neighbours_Å": {"Cu–Cu": 2.51, "Ni–Ni": 2.51, "Ni–Rh": 2.51}, "neighbours": {"Ni1": "2 Rh at 2.51 Å, 8 Ni at 2.51 Å and 2 Cu at 2.52 Å [cuboctahedron]", "Ni2": "6 Ni (4 at 2.51 and 2 at 2.52 Å), 2 Rh at 2.51 Å and 4 Cu at 2.51 Å [cuboctahedron]", "Rh": "10 Ni at 2.51 Å and 2 Cu at 2.52 Å [cuboctahedron]", "Cu1": "2 Cu at 2.51 Å, 8 Ni at 2.51 Å and 2 Rh at 2.52 Å [cuboctahedron]", "Cu2": "2 Cu at 2.51 Å and 10 Ni (8 at 2.51 and 2 at 2.52 Å) [cuboctahedron]"}, "lowest_mixture_of_other_formulas": [{"formula": "Ni4Rh", "space_group": "I4/m", "share_of_atoms": 0.625, "formation_energy_eV_per_atom": -0.002, "structure_is_from": "Alexandria"}, {"formula": "Cu", "share_of_atoms": 0.25}, {"formula": "Ni", "share_of_atoms": 0.125}], "energy_above_that_mixture_meV_per_atom": 49}, "run_times": {"relaxation_and_ground_state": ["The learned potential PET-OMat, first guess at the structure, which DFT may not use (8 atoms): 9 s on 4 vCPUs (AMD EPYC).", "r²SCAN single point, 10 runs (8 atoms): from 9 s (7×7×7 k-mesh, light settings) to 34 s (7×7×7 k-mesh, spin-polarised, light settings) on 4 vCPUs (AMD EPYC), summing to 3.2 min.", "r²SCAN single point, 5 runs (spin-polarised): from 15 s (8 atoms, 10×10×10 k-mesh) to 58 s (16 atoms, 490 k-points) on 16 vCPUs (AMD EPYC), summing to 2.6 min.", "r²SCAN relaxation, 2 runs (spin-polarised, 5 steps): 18 s (8 atoms, 432 k-points) and 88 s (16 atoms, 490 k-points) on 16 vCPUs (AMD EPYC).", "r²SCAN single point, 5 runs (16 atoms, 192 k-points, spin-polarised, light settings): 39 s to 2.1 min each on 16 vCPUs (AMD EPYC), summing to 6.5 min.", "r²SCAN single point with band energies (8 atoms, 10×10×10 k-mesh, bands at 371 k-points, spin-polarised): 29 s on 16 vCPUs (AMD EPYC).", "Together these used 3.3 vCPU-hours."]}}